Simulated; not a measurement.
{"formula": "Hf2Ta5Fe6", "space_group": "R-3m", "property": "altermagnetism and spin splitting", "method": {"name": "r²SCAN", "program": "dft", "known_error": "Its classing of a given order agreed with a second analysis for all 137 antiferromagnets in our tests, so it is as sure as the calculated order and structure."}, "notes": ["The values leave out spin–orbit coupling.", "The remaining notes are on the crystal's structure and ground state.", "r²SCAN puts the magnetic metals Cr, Fe and Co too low in energy beside many of their compounds, so one that has been made can seem unstable, most of all where that element is among its competing phases.", "r²SCAN can give a metal moments that are too large, or that the real one lacks, and can choose the wrong order."], "structure": {"cell": {"a": 4.979, "c": 27.676}, "sites": [["Hf", "6c", 0, 0, 0.3519], ["Ta", "3a", 0, 0, 0], ["Ta", "6c", 0, 0, 0.1672], ["Ta", "6c", 0, 0, 0.4543], ["Fe", "18h", 0.164, 0.836, 0.7445]], "relaxed_in": "r²SCAN", "starting_structure": "a calculated one, made by putting other elements into a structure from the Materials Project or the Crystallography Open Database and relaxing it with the learned potential PET-OMat"}, "values": {"is_altermagnet": false, "largest_spin_moment_within_a_sphere_μB": 2.25}, "ground_state": {"method": "r²SCAN", "program": "dft", "energy_above_hull_meV_per_atom": 55, "magnetic_order": "antiferromagnetic"}, "notes_on_the_results": {"notes": ["In the calculated order, spins are parallel out to 4.31 Å, and opposed in all of the Fe–Fe pairs at 4.55 Å and in none at 4.92 Å. The real crystal's pattern can be another.", "It isn't an altermagnet, since a translation takes one spin's atoms to the other's, which makes the two spins' bands the same at every k-point. None of the orders that were searched is one."]}}